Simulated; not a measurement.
{"formula": "GaTiSbO6", "space_group": "P4_2nm", "property": "Seebeck coefficient against doping and temperature", "of": {"carriers": "electrons"}, "method": {"name": "Boltzmann equation at a constant relaxation time, on HSE06's bands with spin–orbit coupling, as our own script fitted them to its levels and r²SCAN's", "program": "The DFT code and BoltzTraP2 26.3.1", "known_error": "In our only tests with gaps over 1 eV in r²SCAN, on three oxides and TiCoSb, whose gaps reach 2.2 eV, it fell short of all 14 measured coefficients, typically by a third. Our checks add no k-points between the lines that a note describes, so a value can occasionally be off by several times what they show, above all where many bands cross near an edge, as in a supercell."}, "notes": ["Each mass is that of one parabolic band with as many electrons and the same conductivity or Seebeck coefficient.", "The values without an axis are for grains of all orientations side by side.", "While one sign of carrier conducts, the coefficient depends on how the relaxation time changes with energy, and not on its length. The second set of values has scattering in proportion to the density of states, which in doped crystals missed measurements by more, nearly always falling short, and sometimes had the wrong sign.", "Doping only moves the Fermi level in the static crystal's bands, which is crude at 10²¹ per cm³. Phonon drag and polarons are left out, and whether the crystal can be so doped or so heated isn't calculated.", "The remaining notes are on the crystal's structure and ground state.", "The gap in r²SCAN is typically 20 to 30% too narrow, by our tests."], "caution": "Some of these results are doubtful; see the notes after them.", "values": {"net_doping_per_cm3": [1e+18, 1e+19, 1e+20, 1e+21], "seebeck_coefficient_microvolt_per_K": {"300 K": [-510, -314, -138, -43], "600 K": [-609, -411, -222, -90], "900 K": [-674, -476, -284, -127]}, "seebeck_coefficient_with_scattering_by_density_of_states_microvolt_per_K": {"300 K": [-458, -264, -95, -2], "600 K": [-546, -349, -161, -16], "900 K": [-599, -401, -208, -42]}, "seebeck_coefficient_by_axis_microvolt_per_K": {"a": {"300 K": [null, null, -134, -39], "600 K": [-602, -405, -216, -88], "900 K": [-670, -472, -280, -130]}, "c": {"300 K": [-512, -316, -141, -45], "600 K": [-612, -415, -226, -90], "900 K": [-677, -479, -286, -126]}}, "conductivity_over_relaxation_time_1e18_per_ohm_m_s": {"300 K": [0.028, 0.27, 2.6, 21], "600 K": [0.025, 0.25, 2.4, 19], "900 K": [0.022, 0.22, 2.1, 17]}, "conductivity_over_relaxation_time_by_axis_1e18_per_ohm_m_s": {"a": {"300 K": [null, null, 1.5, 11], "600 K": [0.014, 0.14, 1.4, 10], "900 K": [0.012, 0.12, 1.2, 9.1]}, "c": {"300 K": [0.05, 0.5, 4.9, 41], "600 K": [0.047, 0.47, 4.6, 38], "900 K": [0.042, 0.42, 4.1, 34]}}, "fermi_level_above_the_conduction_band_bottom_eV": {"300 K": [-0.09, -0.03, 0.06, 0.26], "600 K": [-0.24, -0.12, 0.02, 0.24], "900 K": [-0.41, -0.23, -0.04, 0.2]}, "conductivity_mass_in_electron_masses": {"300 K": [1.0, 1.0, 1.1, 1.4], "600 K": [1.1, 1.1, 1.2, 1.5], "900 K": [1.3, 1.3, 1.3, 1.6]}, "seebeck_mass_in_electron_masses": {"300 K": [1.1, 1.1, 1.2, 1.4], "600 K": [1.2, 1.2, 1.3, 1.6], "900 K": [1.4, 1.4, 1.4, 1.6]}, "highest_power_factor_over_relaxation_time_1e10_W_per_m_K2_s": {"300 K": null, "600 K": 16, "900 K": 28}, "doping_at_that_power_factor_per_cm3": {"300 K": null, "600 K": 1e+21, "900 K": 1e+21}, "seebeck_coefficient_at_that_power_factor_microvolt_per_K": {"300 K": null, "600 K": -90, "900 K": -129}, "with_a_coefficient_of_at_least_100_microvolt_per_K": {"highest_power_factor_over_relaxation_time_1e10_W_per_m_K2_s": {"600 K": 15}, "doping_at_that_power_factor_per_cm3": {"600 K": 7e+20}, "seebeck_coefficient_at_that_power_factor_microvolt_per_K": {"600 K": -101}}, "gap_of_these_bands_eV": 3.43}, "structure": {"cell": {"a": 4.601, "c": 9.058}, "sites": [["Ga", "2a", 0, 0, 0], ["Ti", "2a", 0, 0, 0.3315], ["Sb", "2a", 0, 0, 0.6673], ["O", "4c", 0.1945, 0.1945, 0.1687], ["O", "4c", 0.1947, 0.1947, 0.4989], ["O", "4c", 0.197, 0.197, 0.8333]], "relaxed_in": "r²SCAN", "starting_structure": "a calculated one from the Alexandria database"}, "ground_state": {"method": "r²SCAN", "program": "dft", "energy_above_hull_meV_per_atom": 12, "magnetic_order": "none"}, "notes_on_the_results": {"notes": ["The bands are r²SCAN's, corrected by a fit to HSE06's own levels at 36 k-points. Near the edges the fit misses a point that is left out of it by about 3 meV, on average.", "The bands have a gap of 3.43 eV, against a gap of 2.12 eV in r²SCAN with spin–orbit coupling.", "Within 0.3 eV of their bottom, the conduction bands have minima at Γ (one valley).", "The sums count the calculated bands' states within 1.2 eV of the band edges, with BoltzTraP2's limit on the Fermi function's argument (fd._FD_XMAX) set to 60. For the second set, our script finds the mean squared velocity at each energy in bins of 0.005 meV, on up to eight randomly shifted k-meshes.", "BoltzTraP2 interpolated the bands from 281 k-points that symmetry leaves distinct, and misses further points near the edges by about 1 meV. The crystal's lattice planes lie up to 9.1 Å apart, so each k-point near a band edge was put on a line of 12 across the zone, at right angles to those planes. As a check, the sums were repeated with lines of half as many, and with a Fourier series that is smoother from one line to the next, each time with other random shifts. That changes the given tables of Seebeck coefficients and conductivities by 5% or less, with a coefficient's size taken as at least 86 μV/K and at most 500. Any that it changes by over 5%, or doesn't give, is null, as is an axis's coefficient wherever its conductivity is. So is any mass or power factor that rests on one, or itself changes by over 10%, or whose best doping isn't settled.", "The highest power factor is sought among the dopings of 10¹⁷ to 10²¹ per cm³ that give the coefficient the carriers' own sign, and leave the Fermi level within 0.5 eV of the gap. At 600 K it is still rising at one of those limits. At 600 K its coefficient is under 100 μV/K in size, so the carriers' own conduction of heat would leave a poor thermoelectric."]}, "run_times": {"this_property": ["r²SCAN+SOC single point with band energies, 5 runs (18 atoms, 75 k-points): from 11 s (bands at 5 k-points) to 30 s (bands at 30 k-points) on 16 vCPUs, summing to 1.8 min.", "Gaussian-process model of a hybrid's correction to the bands, 3 runs: 1 to 2 s each on 4 vCPUs (AMD EPYC), summing to 4 s.", "HSE06+SOC single point with band energies, 2 runs (18 atoms, 18 k-points, light settings): 2.1 min (bands at 12 k-points) and 5.7 min (bands at 18 k-points) on 16 vCPUs.", "r²SCAN+SOC single point with band energies, 2 runs (18 atoms, 75 k-points, bands at 97 k-points): 58 to 71 s each on 16 vCPUs (Intel Xeon).", "BoltzTraP2, band interpolation and Boltzmann transport, 3 runs (18 atoms, 24 bands): from 28 s to 35 s (both of those: 281 irreducible k-points) on 4 vCPUs (AMD EPYC), summing to 93 s.", "BoltzTraP2, band interpolation and search for valleys (18 atoms, 24 bands, 93 irreducible k-points): 3 s on 4 vCPUs (AMD EPYC).", "Together these used 3.2 vCPU-hours."]}}